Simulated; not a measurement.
{"formula": "Mg3Pd12Ag", "space_group": "P4/mmm", "property": "optical response and colour of a metal", "method": {"name": "r²SCAN", "program": "dft", "known_error": "In our tests on 21 metals, its reflectance near 633 nm missed the measured one by 4 percentage points in the median, but by 19 to 28 in copper, TiN and AuAl₂, and in an earlier test by 38 in VN."}, "notes": ["The spectrum is that of independent particles, without local fields or spin–orbit coupling. The free electrons' damping isn't calculated, but taken as 0.1 eV. The transitions between bands are smeared by 0.1 eV, and their lifetimes, which would smooth peaks and dips, are left out.", "A reflectance is a flat surface's at normal incidence, and the colour is that of its mirror reflection in daylight. They and ε are means over polarisations. The film is free-standing and has that mean ε, and the sunlight is AM1.5G. The sphere is far smaller than the wavelength, and a value for a range is a mean over photon energy. The dip is the lowest clear local minimum from 390 to 750 nm, and its place is only rough.", "The lowest plasmon is taken as the first energy at which ε₁ rises through zero with an ε₂ under 2, or under 5 if that zero is sharp."], "structure": {"cell": {"a": 3.932, "c": 15.767}, "sites": [["Mg", "1a", 0, 0, 0], ["Mg", "2g", 0, 0, 0.2491], ["Pd", "1c", 0.5, 0.5, 0], ["Pd", "1d", 0.5, 0.5, 0.5], ["Pd", "2h", 0.5, 0.5, 0.2489], ["Pd", "4i", 0, 0.5, 0.1246], ["Pd", "4i", 0, 0.5, 0.3729], ["Ag", "1b", 0, 0, 0.5]], "relaxed_in": "r²SCAN", "starting_structure": "a calculated one from the Alexandria database"}, "values": {"unscreened_plasma_energy_of_free_electrons_eV": 5.33, "least_unscreened_plasma_energy_over_polarisations_eV": 5.23, "polarisation_of_plasmon_and_onset": "none, as they are those of the mean ε", "lowest_plasmon_eV": null, "interband_onset_eV": null, "reflectance_percent": {"450 nm": 62, "550 nm": 59, "633 nm": 63, "650 nm": 64}, "permittivity_at_633_nm": {"ε1": -8.5, "ε2": 16}, "dip_in_reflectance": {"wavelength_nm": 510, "reflectance_percent": 58}, "interband_ε2": {"0.5 eV": 82, "0.75 eV": 52, "1 eV": 30, "1.25 eV": 21, "1.5 eV": 19, "2 eV": 15, "3 eV": 9.7, "5 eV": 4.6}, "plasmonic_quality_−ε1/ε2_at_633_nm": 0.54, "colour_CIELAB": {"L*": 82, "a*": 3, "b*": -1, "C*": 3}, "sunlight_absorbed_by_an_opaque_piece_percent": 31, "daylight_through_a_10_nm_film_percent": 27, "width_of_hyperbolic_range_eV": 0.0, "absorption_of_a_small_sphere_in_water_um2_per_um3": {"400 to 700 nm": 18, "700 to 1350 nm": 4.6}, "mean_interband_ε2_from_800_to_2500_nm": 37}, "ground_state": {"method": "r²SCAN", "program": "dft", "energy_above_hull_meV_per_atom": 12, "magnetic_order": "none"}, "notes_on_the_results": {"notes": ["The free electrons' plasma energy is 5.33 eV (5.4 across c and 5.2 along c). The mean ε₁ first rises through zero at 7.25 eV, but with an ε₂ of 2.2 that is too damped to count as a plasmon. With such a loss a zero counts only if its width is under a fifth of its energy, and this one's width is 4.84 eV. The mean ε has no plasmon up to 24 eV.", "The mean ε₂ of the transitions between bands is already over 1 at 0.3 eV, the lowest energy that is looked at, so no onset is given.", "The absorption of a small sphere of it in water has no strong, clear peak between 0.5 and 5 eV, but rises to 111 μm² per μm³ by 5 eV. The sphere's plasmon needs ε₁ near −3.5 and a small ε₂."]}, "run_times": {"this_property": ["r²SCAN single point with independent-particle optics (16 atoms, 256 k-points, 128-point k-mesh for the optics, 269 bands, k·p interpolation between the k-points): 8.5 min on 4 vCPUs (Intel Xeon)."]}}